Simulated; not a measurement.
{"formula": "Ni14PtSn", "space_group": "Amm2", "property": "relaxed structure and formation energy", "method": {"name": "r²SCAN", "program": "dft", "known_error": "On magnetic metals in our tests, it missed measured formation enthalpies by 0.08 eV per atom and volumes by 2% on average. Its competing phases and elements may have used any of our builds. Put on one zero, their energies agreed within 0.13 meV per atom in nine of ten, but about one magnetic run in fifty ended in another state."}, "notes": ["A learned potential took the relaxation's first steps, and DFT finished it. No distortion of lower symmetry was looked for, except any that an order of spins or orbitals brings, so the crystal may be unstable against one.", "The values with spin–orbit coupling rest on a further run, with no atom moved and the spins started along c. All the others leave it out.", "The hull is built from a list of measured and predicted phases of these elements, in the same method. Most of those were relaxed by a learned potential and then loosely by DFT, which in a few left the potential's cell as it was.", "In our tests the cohesive energies of 22 transition metals missed by 0.4 eV per atom on average, and a compound carries its elements' errors in proportion.", "The states at the Fermi level are averaged over about 0.1 eV.", "A label such as Ni1 counts that element's sites, in the structure's order.", "The formation energy is relative to ferromagnetic fcc Ni, fcc Pt and grey Sn.", "Our list of phases has no other structure of this formula, so none was compared.", "r²SCAN puts grey tin, the reference for Sn, about 0.1 eV per atom too far below white tin, the metal (against the real difference in Mehl et al., arXiv:2010.07168). So a metal's formation energy can be about 0.1 eV too high for each Sn atom, as our fit to measured intermetallics also finds, with a wide scatter. That changes its energy above the hull only where elemental Sn is a competing phase.", "r²SCAN can give a metal moments that are too large, or that the real one lacks, and can choose the wrong order."], "structure": {"cell": {"a": 8.243, "b": 5.119, "c": 8.749}, "sites": [["Ni", "2a", 0, 0, 0], ["Ni", "2a", 0, 0, 0.5017], ["Ni", "4c", 0.239, 0, 0.1654], ["Ni", "4c", 0.2428, 0, 0.6655], ["Ni", "4d", 0, 0.2516, 0.2493], ["Ni", "4e", 0.5, 0.2507, 0.5863], ["Ni", "8f", 0.2359, 0.2496, 0.9201], ["Pt", "2b", 0.5, 0, 0.836], ["Sn", "2b", 0.5, 0, 0.3365]], "relaxed_in": "r²SCAN", "before_relaxation": {"source": "a calculated one from the Alexandria database", "space_group": "Amm2", "cell": {"a": 8.32, "b": 5.172, "c": 8.82}, "sites": [["Ni", "2a", 0, 0, 0], ["Ni", "2a", 0, 0, 0.5002], ["Ni", "4c", 0.2403, 0, 0.1651], ["Ni", "4c", 0.2427, 0, 0.6662], ["Ni", "4d", 0, 0.2497, 0.2492], ["Ni", "4e", 0.5, 0.2498, 0.5864], ["Ni", "8f", 0.2366, 0.2486, 0.9205], ["Pt", "2b", 0.5, 0, 0.8363], ["Sn", "2b", 0.5, 0, 0.3364]]}}, "values": {"formation_energy_eV_per_atom": 0.018, "energy_above_hull_meV_per_atom": 94, "cohesive_energy_eV_per_atom": 4.61, "band_gap_eV": 0.0, "states_at_fermi_level_per_eV_per_atom": 0.97, "unenhanced_sommerfeld_coefficient_mJ_per_K2_per_mol_of_atoms": 2.3, "density_g_per_cm3": 10.21, "volume_Å3_per_atom": 11.54, "magnetic_order": "ferromagnetic", "kind_of_order_is_decided_in_this_method": true, "net_moment_μB_per_formula_unit": 9.64, "formation_energy_with_spin_orbit_eV_per_atom": 0.019, "band_gap_with_spin_orbit_eV": 0.0, "states_at_fermi_level_with_spin_orbit_per_eV_per_atom": 0.99, "dimensions_of_bonding": 3, "is_polar": true, "nearest_neighbours_Å": {"Ni–Ni": 2.43, "Ni–Pt": 2.53, "Ni–Sn": 2.53}, "neighbours": {"Ni1, Ni2 and Ni5": "12 Ni at 2.43 to 2.58 Å [anticuboctahedron]", "Ni3": "11 Ni at 2.44 to 2.60 Å and 1 Sn at 2.62 Å [cuboctahedron]", "Ni4": "11 Ni at 2.46 to 2.57 Å and 1 Pt at 2.59 Å [cuboctahedron]", "Ni6": "2 Sn at 2.53 Å, 2 Pt at 2.53 Å and 8 Ni at 2.55 to 2.62 Å [anticuboctahedron]", "Ni7": "10 Ni at 2.43 to 2.62 Å, 1 Pt at 2.63 Å and 1 Sn at 2.63 Å [cuboctahedron]", "Pt": "10 Ni (4 at 2.53, 2 at 2.59 and 4 at 2.63 Å) and 2 Sn at 2.56 Å [anticuboctahedron]", "Sn": "10 Ni (4 at 2.53, 2 at 2.62 and 4 at 2.63 Å) and 2 Pt at 2.56 Å [anticuboctahedron]"}, "lowest_mixture_of_other_formulas": [{"formula": "Ni", "share_of_atoms": 0.875}, {"formula": "PtSn", "space_group": "P6_3/mmc", "share_of_atoms": 0.125, "formation_energy_eV_per_atom": -0.607, "structure_is_from": "the Materials Project"}], "energy_above_that_mixture_meV_per_atom": 94}, "run_times": {"relaxation_and_ground_state": ["The learned potential PET-OMat, first guess at the structure, which DFT may not use (16 atoms): 11 s on 4 vCPUs (AMD EPYC).", "r²SCAN single point, 2 runs (16 atoms): 26 s (48 k-points, spin-polarised) and 27 s (180 k-points, light settings) on 4 vCPUs (Intel Xeon).", "r²SCAN single point, 16 runs: from 27 s (16 atoms, 180 k-points, spin-polarised, light settings) to 13 min (32 atoms, 600 k-points, spin-polarised) on 16 vCPUs (Intel Xeon), summing to 27 min.", "r²SCAN relaxation, 3 runs: from 46 s (16 atoms, 216 k-points, 6 steps) to 11 min (32 atoms, 600 k-points, spin-polarised, 4 steps) on 16 vCPUs (Intel Xeon), summing to 13 min.", "r²SCAN single point (16 atoms, 180 k-points, spin-polarised, light settings): 7.1 min on 16 vCPUs (Intel Xeon).", "r²SCAN single point with band energies (16 atoms, 1,200 k-points, bands at 222 k-points, spin-polarised): 8.1 min on 16 vCPUs (Intel Xeon).", "r²SCAN single point with density of states (16 atoms, 108 k-points, 864-point k-mesh for the density of states, spin-polarised): 87 s on 16 vCPUs (Intel Xeon).", "r²SCAN+SOC single point with density of states (16 atoms, 108 k-points, 864-point k-mesh for the density of states): 4.1 min on 16 vCPUs (Intel Xeon).", "Together these used 16 vCPU-hours."]}}